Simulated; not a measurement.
{"formula": "Na2ErSbTe4", "space_group": "P2/m", "property": "relaxed structure and formation energy", "method": {"name": "r²SCAN+rVV10", "program": "our DFT code"}, "notes": ["A learned potential took the relaxation's first steps, and DFT finished it. No distortion of lower symmetry was looked for, except any that an order of spins or orbitals brings, so the crystal may be unstable against one.", "The values with spin–orbit coupling rest on a further run, with no atom moved. All the others leave it out. In our tests on six compounds, our DFT code and VASP differed by 0.01 eV per atom on average in the coupling's effect on the formation energy.", "The hull is built from a list of measured and predicted phases of these elements, in the same method. Most of those were relaxed by a learned potential and then loosely by DFT, which in a few left the potential's cell as it was.", "A label such as Na1 counts that element's sites, in the structure's order.", "The formation energy is relative to bcc Na, hcp Er (taken without spin, though weak 5d moments would lower that metal by about 20 meV per atom in r²SCAN with 4f frozen), rhombohedral Sb and trigonal Te.", "Our list of phases has no other structure of this formula, so none was compared.", "Er is calculated as trivalent, with its 4f electrons held in the core, so their moment and levels are left out. Its PAW file is pslibrary's, regenerated with an added f projector that was set by agreement with VASP.", "Holding 4f in the core leaves false steps in formation energy from one lanthanide to the next. The energy above the hull mostly cancels these steps. A frozen 4f shell overstates the lanthanides' contraction. In our r²SCAN tests against measured cells, insulators' volumes were typically 2% too large with Pr or Nd and 1 to 2% too small with Dy to Tm, against 0.5% too large with Y, La or Lu.", "The gap in r²SCAN+rVV10 is typically 20 to 30% too narrow, by our tests.", "Its values with spin–orbit coupling are our DFT code's without it, plus the changes that VASP finds in r²SCAN, since our DFT code can't add it with our PAW files that hold 4f electrons in the core."], "structure": {"cell": {"a": 7.617, "b": 4.37, "c": 7.831, "beta": 108.68}, "sites": [["Na", "1a", 0, 0, 0], ["Na", "1e", 0.5, 0.5, 0], ["Er", "1f", 0, 0.5, 0.5], ["Sb", "1g", 0.5, 0, 0.5], ["Te", "2m", 0.2433, 0, 0.7319], ["Te", "2n", 0.254, 0.5, 0.2667]], "relaxed_in": "r²SCAN+rVV10", "before_relaxation": {"source": "a calculated one from the Alexandria database", "space_group": "P2/m", "cell": {"a": 7.695, "b": 4.418, "c": 7.977, "beta": 108.68}, "sites": [["Na", "1a", 0, 0, 0], ["Na", "1e", 0.5, 0.5, 0], ["Er", "1f", 0, 0.5, 0.5], ["Sb", "1g", 0.5, 0, 0.5], ["Te", "2m", 0.2427, 0, 0.7284], ["Te", "2n", 0.2548, 0.5, 0.2704]]}}, "values": {"formation_energy_eV_per_atom": -1.038, "energy_above_hull_meV_per_atom": 4, "band_gap_eV": 1.21, "gap_is_direct": false, "least_direct_gap_eV": 1.45, "density_g_per_cm3": 5.68, "volume_Å3_per_atom": 30.87, "magnetic_order_without_4f_moments": "none", "formation_energy_with_spin_orbit_eV_per_atom": -1.024, "band_gap_with_spin_orbit_eV": 1.12, "least_direct_gap_with_spin_orbit_eV": 1.27, "dimensions_of_bonding": 3, "is_polar": false, "nearest_neighbours_Å": {"Er–Te": 3.06, "Sb–Te": 3.07, "Na–Te": 3.21}, "neighbours": {"Na1": "6 Te (4 at 3.21 and 2 at 3.22 Å) [NaTe₆ octahedron, angles 86 to 94°]", "Na2": "6 Te at 3.22 Å [NaTe₆ octahedron, angles 85 to 95°]", "Er": "6 Te at 3.06 Å [ErTe₆ octahedron]", "Sb": "6 Te at 3.07 Å [SbTe₆ octahedron]", "Te1": "2 Er at 3.06 Å, 1 Sb at 3.07 Å and 3 Na at 3.22 Å", "Te2": "1 Er at 3.06 Å, 2 Sb at 3.07 Å and 3 Na (2 at 3.21 and 1 at 3.22 Å)"}, "lowest_mixture_of_other_formulas": [{"formula": "NaErTe2", "space_group": "R-3m", "share_of_atoms": 0.5, "formation_energy_eV_per_atom": -1.552, "structure_is_by_analogy": true}, {"formula": "NaSbTe2", "space_group": "R-3m", "share_of_atoms": 0.5, "formation_energy_eV_per_atom": -0.532, "structure_is_from": "the Materials Project"}], "energy_above_that_mixture_meV_per_atom": 4}, "notes_on_the_results": {"notes": ["Through its 6 Te, Na1 shares edges with 6 Na, 4 Er and 2 Sb, and corners with 6 Sb. Through its 6 Te, Na2 shares edges with 6 Na, 2 Er and 4 Sb, and corners with 6 Er. Through its 6 Te, Er shares edges with 6 Na, 2 Er and 4 Sb, and corners with 6 Na. Through its 6 Te, Sb shares edges with 6 Na, 4 Er and 2 Sb, and corners with 6 Na.", "No moments survive from a start with parallel spins.", "The band gap is indirect, from the zone-boundary point k = (0, 0.5, 0) to the zone-boundary point k = (0.5, 0, 0). The least direct gap lies at the zone-boundary point k = (0.5, 0, 0). Here k is in the reciprocal axes of the conventional cell.", "In VASP's r²SCAN, the gap with spin–orbit coupling is 1.14 eV, against 1.23 eV without it."], "on_the_method": {"known_error": "On compounds with a large volume per atom in our tests, it missed measured formation enthalpies by 0.06 eV per atom and volumes by 1.7% on average. Its competing phases and elements may have used any of our builds. Put on one zero, their energies agreed within 0.13 meV per atom in nine of ten, but about one magnetic run in fifty ended in another state."}}, "run_times": {"relaxation_and_ground_state": ["The learned potential PET-OMat, first guess at the structure, which DFT may not use (8 atoms): 13 s on 4 vCPUs (AMD EPYC).", "Our DFT code, r²SCAN+rVV10 single point, 2 runs (8 atoms): 18 s (36 k-points, spin-polarised) and 21 s (144 k-points) on 4 vCPUs (Intel Xeon).", "Our DFT code, r²SCAN+rVV10 relaxation (8 atoms, 36 k-points, 6 steps): 24 s on 4 vCPUs (Intel Xeon).", "Our DFT code, r²SCAN+rVV10 single point with band energies (8 atoms, 36 k-points, bands at 109 k-points): 10 s on 16 vCPUs (Intel Xeon).", "Our DFT code, r²SCAN+rVV10 single point with band energies, 2 runs (8 atoms, 36 k-points): 14 s (bands at 10 k-points) and 18 s (bands at 52 k-points) on 4 vCPUs (Intel Xeon)."]}}